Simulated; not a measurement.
{"formula": "Nb2MnRh9", "space_group": "P4/mmm", "property": "electric field gradients and quadrupole couplings", "method": {"name": "r²SCAN", "program": "dft", "known_error": "In our tests on 74 crystals, none a known magnet or with a U, 83 quadrupole couplings lay typically 10% from the measured ones, but small ones can be far off, and in four salts with nearly degenerate d orbitals Fe's Mössbauer splittings were mostly 1.6 to 3 times too large."}, "notes": ["The gradients are for atoms at rest. Vzz is the tensor's principal value of largest size. A coupling is the size of eQVzz/h, for the isotope's tabulated quadrupole moment Q (Stone, IAEA, INDC(NDS)-0833, 2021). A site's number counts its element's sites in the structure's order.", "The gradients are those of the magnetic state, whose order, uneven filling of the orbitals or slight distortion can give a site a gradient or an asymmetry that the structure's symmetry forbids. Where it makes a site's atoms differ, the largest is given. An NQR line leaves out the hyperfine field of that order, which would split it.", "The remaining notes are on the crystal's structure and ground state.", "r²SCAN can give a metal moments that are too large, or that the real one lacks, and can choose the wrong order."], "caution": "Some of these results are doubtful; see the notes after them.", "structure": {"cell": {"a": 3.852, "c": 11.522}, "sites": [["Nb", "2g", 0, 0, 0.3289], ["Mn", "1a", 0, 0, 0], ["Rh", "1c", 0.5, 0.5, 0], ["Rh", "2e", 0, 0.5, 0.5], ["Rh", "2h", 0.5, 0.5, 0.3334], ["Rh", "4i", 0, 0.5, 0.1661]], "relaxed_in": "r²SCAN", "starting_structure": "a calculated one from the Alexandria database"}, "values": {"sites": {"Nb": {"Vzz_1e21_V_per_m2": -0.64, "asymmetry": 0.0, "Vzz_axis": "along c", "isotope": "93Nb", "quadrupole_coupling_size_MHz": 4.92, "highest_NQR_line_MHz": 0.821}, "Mn": {"Vzz_1e21_V_per_m2": 0.3, "asymmetry": 0.0, "isotope": "55Mn", "quadrupole_coupling_size_MHz": 2.35, "highest_NQR_line_MHz": 0.706}, "Rh1": {"Vzz_1e21_V_per_m2": null}, "Rh2": {"Vzz_1e21_V_per_m2": -2.96, "asymmetry": 0.29}, "Rh3": {"Vzz_1e21_V_per_m2": -3.72, "asymmetry": 0.0}, "Rh4": {"Vzz_1e21_V_per_m2": -2.31, "asymmetry": 0.21}}}, "ground_state": {"method": "r²SCAN", "program": "dft", "energy_above_hull_meV_per_atom": 4, "magnetic_order": "ferromagnetic", "kind_of_order_is_decided_in_this_method": false}, "notes_on_the_results": {"notes": ["In 10²¹ V/m², Vzz comes out as +0.02 (asymmetry 0.00) at Rh1. That isn't given as a value, since it changes much with the k-points.", "By Löwdin's projections, Nb's d orbitals hold 4.11 electrons, and dxy + dx²−y² − (dxz + dyz)/2 − dz² is −0.01, with z along the axis of Vzz. These counts move charge from anions to cations, so they compare only between sites with like neighbours, and to about 0.03 electron. A positive imbalance makes Vzz more positive, but uneven p orbitals, which aren't counted, often outweigh it.", "At Mn, Rh2, Rh3 and Rh4, a coarser mesh of k-points may change the gradient by up to a quarter, or by 0.04 × 10²¹ V/m² where it is small.", "The remaining notes are on the crystal's structure and ground state.", "The magnetic order is undecided, since the lowest states are too close to rank with confidence."]}, "run_times": {"this_property": ["r²SCAN single point with electric field gradients, 2 runs (12 atoms, spin-polarised): 32 s (486 k-points) and 66 s (1,152 k-points) on 16 vCPUs (AMD EPYC).", "r²SCAN single point (12 atoms, 1,024 k-points, spin-polarised): 62 s on 16 vCPUs (AMD EPYC).", "Together these used 43 vCPU-minutes."]}}